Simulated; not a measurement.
{"formula": "LaCoZn", "space_group": "C2/m", "property": "relaxed structure and formation energy", "method": {"name": "r²SCAN", "program": "dft", "known_error": "On magnetic metals in our tests, it missed measured formation enthalpies by 0.08 eV per atom and volumes by 2% on average. Its competing phases and elements may have used any of our builds. Put on one zero, their energies agreed within 0.13 meV per atom in nine of ten, but about one magnetic run in fifty ended in another state."}, "notes": ["A learned potential took the relaxation's first steps, and DFT finished it. No distortion of lower symmetry was looked for, except any that an order of spins or orbitals brings, so the crystal may be unstable against one.", "The hull is built from a list of measured and predicted phases of these elements, in the same method. Most of those were relaxed by a learned potential and then loosely by DFT, which in a few left the potential's cell as it was.", "In our tests the cohesive energies of 22 transition metals missed by 0.4 eV per atom on average, and a compound carries its elements' errors in proportion.", "The states at the Fermi level are averaged over about 0.1 eV.", "The formation energy is relative to double hcp La, ferromagnetic fcc Co (lower in r²SCAN than its usual form) and hcp Zn.", "r²SCAN puts the magnetic metals Cr, Fe and Co too low in energy beside many of their compounds, so one that has been made can seem unstable, most of all where that element is among its competing phases. In our tests, the formation energies of CoSb, Co₂P, Zr₂Co, HfCo₂, FeGe, FeSi and Cr₃Si lay about 0.1 to 0.2 eV per atom above measured ones, but those of Pt's alloys with Cr or Fe (CrPt₃, FePt, FePt₃ and Fe₃Pt) lay about as far below.", "r²SCAN can give a metal moments that are too large, or that the real one lacks, and can choose the wrong order."], "values": {"formation_energy_eV_per_atom": -0.167, "energy_above_hull_meV_per_atom": 61, "cohesive_energy_eV_per_atom": 3.54, "band_gap_eV": 0.0, "states_at_fermi_level_per_eV_per_atom": 0.69, "unenhanced_sommerfeld_coefficient_mJ_per_K2_per_mol_of_atoms": 1.62, "density_g_per_cm3": 7.03, "volume_Å3_per_atom": 20.73, "magnetic_order": "antiferromagnetic", "kind_of_order_is_decided_in_this_method": true, "net_moment_μB_per_formula_unit": 0.0, "dimensions_of_bonding": 3, "is_polar": false, "nearest_neighbours_Å": {"Co–Co": 2.33, "Co–Zn": 2.46, "La–Co": 2.64}, "neighbours": {"La": "4 Co (1 at 2.64, 1 at 3.01 and 2 at 3.31 Å), 7 Zn at 3.20 to 3.67 Å and 4 La (1 at 3.70, 1 at 3.74 and 2 at 3.94 Å) [1 more Co at 3.87 Å]", "Co": "2 Co at 2.33 Å, 3 Zn (1 at 2.46 and 2 at 2.53 Å) and 4 La (1 at 2.64, 1 at 3.01 and 2 at 3.31 Å)", "Zn": "3 Co (1 at 2.46 and 2 at 2.53 Å), 1 Zn at 3.19 Å and 6 La (2 at 3.20, 2 at 3.22 and 2 at 3.39 Å)"}, "lowest_mixture_of_other_formulas": [{"formula": "LaCo2Zn", "space_group": "Pmma", "share_of_atoms": 0.444, "formation_energy_eV_per_atom": -0.177, "structure_is_from": "Alexandria"}, {"formula": "LaZn2", "space_group": "Imma", "share_of_atoms": 0.333, "formation_energy_eV_per_atom": -0.4, "structure_is_from": "the Materials Project"}, {"formula": "LaCo", "space_group": "P6_3/mmc", "share_of_atoms": 0.222, "formation_energy_eV_per_atom": -0.07, "structure_is_from": "our own calculations"}], "energy_above_that_mixture_meV_per_atom": 61}, "structure": {"cell": {"a": 12.067, "b": 4.14, "c": 5.135, "beta": 104.19}, "sites": [["La", "4i", 0.115, 0, 0.314], ["Co", "4i", 0.2154, 0, 0.9116], ["Zn", "4i", 0.4066, 0, 0.2197]], "relaxed_in": "r²SCAN", "before_relaxation": {"source": "a calculated one from the Open Quantum Materials Database", "space_group": "C2/m", "cell": {"a": 11.35, "b": 4.418, "c": 4.905, "beta": 103.7}, "sites": [["La", "4i", 0.1238, 0, 0.325], ["Co", "4i", 0.1984, 0, 0.8896], ["Zn", "4i", 0.4078, 0, 0.1908]]}}, "notes_on_the_results": {"notes": ["Another structure of this formula, one from OQMD in space group C2/m too, with much the same sites but 4% smaller in volume, lies 13 meV per atom above the crystal."]}, "run_times": {"relaxation_and_ground_state": ["The learned potential PET-OMat, first guess at the structure, which DFT may not use (6 atoms): 8 s on 4 vCPUs (Intel Xeon).", "r²SCAN single point, 3 runs (6 atoms): from 12 s (100 k-points, spin-polarised) to 25 s (392 k-points, spin-polarised, light settings) on 4 vCPUs (AMD EPYC), summing to 49 s.", "r²SCAN single point, 19 runs (spin-polarised): from 8 s (6 atoms, 432 k-points, light settings) to 46 s (24 atoms, 140 k-points, light settings) on 16 vCPUs (AMD EPYC), summing to 5.2 min.", "r²SCAN relaxation, 6 runs: from 9 s (6 atoms, 360 k-points, 3 steps) to 49 s (12 atoms, 150 k-points, spin-polarised, 11 steps) on 16 vCPUs (AMD EPYC), summing to 3.0 min.", "r²SCAN single point (6 atoms, 392 k-points, spin-polarised, light settings): 2.2 min on 4 vCPUs (AMD EPYC).", "r²SCAN relaxation, 2 runs (12 atoms, 150 k-points, spin-polarised): 24 min (18 steps) and 28 min (19 steps) on 16 vCPUs (AMD EPYC).", "r²SCAN single point with band energies (12 atoms, 384 k-points, bands at 282 k-points, spin-polarised): 74 s on 16 vCPUs (AMD EPYC).", "Together these used 16 vCPU-hours."]}}